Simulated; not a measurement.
{"formula": "C14H12IN3O6", "space_group": "P-1", "property": "relaxed structure and formation energy", "method": {"name": "r²SCAN+rVV10", "program": "dft", "known_error": "On molecular and organic crystals with hydrogen in our tests, none with a Hubbard U, it put 14 formation energies 0.1 eV per atom below their measured enthalpies, and made volumes 5% too small, on average. Its competing phases and elements may have used any of our builds. Put on one zero, their energies agreed within 0.13 meV per atom in nine of ten, but about one magnetic run in fifty ended in another state."}, "notes": ["The values with spin–orbit coupling rest on a further run, with no atom moved. All the others leave it out.", "The hull is built from a list of measured and predicted phases of these elements, in the same method. Most of those were relaxed by a learned potential and then loosely by DFT, which in a few left the potential's cell as it was.", "The formation energy leaves out zero-point energy, which matters with so much hydrogen, and in our tests those of compounds rich in N–H bonds lay 0.06 to 0.19 eV per atom below their measured enthalpies.", "The cohesive energy is relative to free atoms, and not to free molecules.", "An organic compound can lie far above the hull and still keep, since its bonds change only over high barriers.", "The groups are judged by their atoms' distances, and leave out bonds to metals.", "A label such as C1 counts that element's sites, in the structure's order.", "The formation energy is relative to graphite, H₂ molecules, O₂ molecules, N₂ molecules and solid I₂.", "Our list of phases has no other structure of this formula, so none was compared."], "caution": "Some of these results are doubtful; see the notes after them.", "structure": {"cell": {"a": 8.281, "b": 8.714, "c": 11.745, "alpha": 111.17, "beta": 102.09, "gamma": 94.35}, "sites": [["C", "2i", 0.0018, 0.2706, 0.0994], ["C", "2i", 0.0019, 0.435, 0.2009], ["C", "2i", 0.0084, 0.7428, 0.3955], ["C", "2i", 0.0655, 0.404, 0.6027], ["C", "2i", 0.0717, 0.5591, 0.6994], ["C", "2i", 0.0743, 0.5837, 0.1999], ["C", "2i", 0.0772, 0.7363, 0.2959], ["C", "2i", 0.3797, 0.3078, 0.7797], ["C", "2i", 0.3922, 0.4749, 0.8548], ["C", "2i", 0.4451, 0.2539, 0.675], ["C", "2i", 0.4543, 0.4542, 0.2775], ["C", "2i", 0.472, 0.623, 0.3506], ["C", "2i", 0.4765, 0.5944, 0.8254], ["C", "2i", 0.487, 0.7734, 0.9029], ["H", "2i", 0.0131, 0.8603, 0.4723], ["H", "2i", 0.054, 0.2869, 0.0262], ["H", "2i", 0.0764, 0.1928, 0.1371], ["H", "2i", 0.1249, 0.8004, 0.945], ["H", "2i", 0.1199, 0.3995, 0.5255], ["H", "2i", 0.1293, 0.5791, 0.1228], ["H", "2i", 0.1339, 0.8145, 0.7534], ["H", "2i", 0.1961, 0.6953, 0.6243], ["H", "2i", 0.3363, 0.512, 0.9339], ["H", "2i", 0.3889, 0.3629, 0.3014], ["H", "2i", 0.4277, 0.0048, 0.0754], ["H", "2i", 0.431, 0.123, 0.6162], ["O", "2i", 0.243, 0.2313, 0.9077], ["O", "2i", 0.2715, 0.0368, 0.739], ["O", "2i", 0.3262, 0.5598, 0.4793], ["O", "2i", 0.4224, 0.8199, 0.5276], ["O", "2i", 0.4214, 0.818, 0.9922], ["O", "2i", 0.4291, 0.1254, 0.1313], ["N", "2i", 0.1532, 0.7012, 0.6999], ["N", "2i", 0.291, 0.1831, 0.8108], ["N", "2i", 0.4014, 0.6717, 0.4599], ["I", "2i", 0.1897, 0.9565, 0.2904]], "relaxed_in": "r²SCAN+rVV10", "before_relaxation": {"source": "a measured one from the Crystallography Open Database", "space_group": "P-1", "cell": {"a": 8.534, "b": 8.769, "c": 11.882, "alpha": 111.03, "beta": 101.33, "gamma": 95.27}, "sites": [["C", "2i", 0.0041, 0.2754, 0.0981], ["C", "2i", 0.0054, 0.4399, 0.2003], ["C", "2i", 0.0116, 0.7451, 0.3928], ["C", "2i", 0.0625, 0.4021, 0.6066], ["C", "2i", 0.0683, 0.5552, 0.7022], ["C", "2i", 0.0784, 0.5887, 0.2004], ["C", "2i", 0.0806, 0.7403, 0.2957], ["C", "2i", 0.3804, 0.3071, 0.7754], ["C", "2i", 0.3926, 0.4727, 0.8517], ["C", "2i", 0.4459, 0.2564, 0.6725], ["C", "2i", 0.4538, 0.4515, 0.2765], ["C", "2i", 0.4712, 0.6186, 0.35], ["C", "2i", 0.4766, 0.5936, 0.8246], ["C", "2i", 0.4868, 0.7726, 0.9033], ["H", "2i", 0.0149, 0.8459, 0.4569], ["H", "2i", 0.0541, 0.2945, 0.0376], ["H", "2i", 0.0632, 0.2083, 0.1331], ["H", "2i", 0.106, 0.781, 0.9413], ["H", "2i", 0.1091, 0.3992, 0.5415], ["H", "2i", 0.1263, 0.5872, 0.1363], ["H", "2i", 0.155, 0.7927, 0.7626], ["H", "2i", 0.2001, 0.6947, 0.6461], ["H", "2i", 0.3459, 0.502, 0.9192], ["H", "2i", 0.3967, 0.3711, 0.2945], ["H", "2i", 0.4292, 0.0297, 0.0845], ["H", "2i", 0.4348, 0.145, 0.6217], ["O", "2i", 0.2432, 0.2235, 0.8993], ["O", "2i", 0.2656, 0.036, 0.7275], ["O", "2i", 0.3265, 0.5519, 0.4767], ["O", "2i", 0.4185, 0.8124, 0.5251], ["O", "2i", 0.4228, 0.8138, 0.9914], ["O", "2i", 0.431, 0.1257, 0.1306], ["N", "2i", 0.1516, 0.6989, 0.7038], ["N", "2i", 0.2896, 0.1795, 0.8027], ["N", "2i", 0.4, 0.6649, 0.4585], ["I", "2i", 0.1929, 0.9611, 0.2912]]}}, "values": {"formation_energy_eV_per_atom": -0.183, "energy_above_hull_meV_per_atom": 400, "cohesive_energy_eV_per_atom": 4.87, "band_gap_eV": 0.84, "gap_is_direct": false, "least_direct_gap_eV": 0.88, "density_g_per_cm3": 1.94, "volume_Å3_per_atom": 10.58, "magnetic_order": "none", "formation_energy_with_spin_orbit_eV_per_atom": -0.182, "band_gap_with_spin_orbit_eV": 0.83, "least_direct_gap_with_spin_orbit_eV": 0.87, "covalent_groups_of_non_metals_per_formula_unit": {"C7H8IN": 1, "C7H4N2O6": 1}, "dimensions_of_bonding": 0, "is_polar": false, "nearest_neighbours_Å": {"H–N": 1.01, "H–O": 1.02, "C–H": 1.08, "O–N": 1.22, "C–O": 1.23, "C–N": 1.36, "C–C": 1.38, "C–I": 2.1}, "neighbours": {"C1": "3 H (2 at 1.09 and 1 at 1.10 Å) and 1 C at 1.50 Å", "C2 and C13": "3 C at 1.39 to 1.50 Å", "C3, C4, C6, C9, C10 and C11": "1 H at 1.08 to 1.09 Å and 2 C at 1.38 to 1.41 Å (C–C–C 116 to 121°)", "C5, C8 and C12": "1 N at 1.36 to 1.46 Å and 2 C at 1.39 to 1.42 Å", "C7": "2 C at 1.39 Å (120° apart) and 1 I at 2.10 Å", "C14": "2 O at 1.23 and 1.30 Å (125° apart) and 1 C at 1.48 Å", "H1, H2, H3, H4, H5, H6, H9, H10 and H12": "1 C at 1.08 to 1.10 Å", "H7 and H8": "1 N at 1.01 Å, facing 1 O at 2.23 to 2.25 Å (N–H···O 117 to 148°)", "H11": "1 O at 1.02 Å, facing 1 O at 1.56 Å (O–H···O 178°)", "O1, O2, O3 and O4": "1 N at 1.22 to 1.23 Å", "O5": "1 C at 1.23 Å", "O6": "1 H at 1.02 Å and 1 C at 1.30 Å", "N1": "2 H at 1.01 Å (116° apart) and 1 C at 1.36 Å", "N2 and N3": "2 O at 1.22 to 1.23 Å (124° apart) and 1 C at 1.46 Å", "I": "1 C at 2.10 Å"}, "lowest_mixture_of_other_formulas": [{"formula": "NH4HCO3", "space_group": "Pccn", "share_of_atoms": 0.417, "formation_energy_eV_per_atom": -0.965, "structure_is_from": "the Materials Project"}, {"formula": "C", "share_of_atoms": 0.319}, {"formula": "NH4I", "space_group": "P4/nmm", "share_of_atoms": 0.167, "formation_energy_eV_per_atom": -0.499, "structure_is_from": "the Materials Project"}, {"formula": "C3H3O3N3", "space_group": "C2/c", "share_of_atoms": 0.056, "formation_energy_eV_per_atom": -0.711, "structure_is_from": "the Materials Project"}, {"formula": "CO2", "space_group": "Pa-3", "share_of_atoms": 0.042, "formation_energy_eV_per_atom": -1.384, "structure_is_from": "the Materials Project"}], "energy_above_that_mixture_meV_per_atom": 400}, "measured": ["Measured at 100 K: a = 8.534 Å, b = 8.769 Å, c = 11.882 Å, α = 111.03°, β = 101.33° and γ = 95.27° (Jones et al., CrystEngComm, 2014; COD 7216537). The relaxed volume is 4.8% smaller. In the measured cell, the relaxed fractional coordinates put every atom but H within 0.14 Å of its measured place, and every H within 0.31 Å. A measured place of H is often rough, above all where it was found with X-rays, which hardly see H and put it too near the atom that it is bonded to."], "notes_on_the_results": {"notes": ["DFT reaches this structure both by itself and after a learned potential has taken the relaxation's first steps. No distortion of lower symmetry was looked for, except any that an order of spins or orbitals brings, so the crystal may be unstable against one.", "The strongest bonds, judged by their lengths, form separate C₇H₄O₆N₂ and C₇H₈NI groups, and the shortest contact between those is H–O at 1.56 Å. That joins two of one kind of part, and not parts of different kinds. Between atoms other than H it is O–O at 2.57 Å.", "No moments survive from a start with parallel spins.", "The band gap is indirect, from a point near k = (0.18, −0.46, 0.19) to a point near k = (0.06, 0.11, 0). The least direct gap lies at a point near k = (0.06, −0.44, 0). Here k is in the reciprocal axes of the conventional cell.", "In our tests on crystals of molecules, so narrow a gap in r²SCAN+rVV10 was typically 25 to 40% narrower than HSE06's, which may itself be too narrow."]}, "run_times": {"relaxation_and_ground_state": ["The learned potential PET-MAD, first guess at the structure, which DFT may not use (72 atoms): 52 s on 4 vCPUs (AMD EPYC).", "r²SCAN+rVV10 single point, 3 runs (72 atoms): from 12 s to 38 s (both of those: 12 k-points, spin-polarised) on 16 vCPUs, summing to 71 s.", "r²SCAN+rVV10 relaxation, 4 runs (72 atoms): from 43 s (36 k-points, 2 steps) to 3.2 min (36 k-points, 15 steps) on 16 vCPUs (Intel Xeon), summing to 5.5 min.", "r²SCAN+rVV10 single point with band energies, 2 runs (72 atoms, 36 k-points): 58 s (bands at 52 k-points) and 2.2 min (bands at 140 k-points) on 16 vCPUs (Intel Xeon).", "r²SCAN+rVV10+SOC single point with band energies (72 atoms, 18 k-points, bands at 16 k-points): 56 s on 16 vCPUs (Intel Xeon).", "Together these used 3.0 vCPU-hours."]}}